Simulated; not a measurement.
{"formula": "RbVCl3", "space_group": "P6_3/mmc", "property": "infrared spectrum", "method": {"name": "r²SCAN+U+rVV10 (U = 1 eV on V), from the harmonic vibrations at Γ and the Born charges, with those charges from Berry phases, and with the electronic permittivity in HSE06", "program": "dft", "known_error": "In our tests of r²SCAN on 200 measured infrared and Raman lines of 41 crystals, half of the frequencies were within 1.6% and nine in ten within 7%, soft ones worst, but no intensity was compared with a measurement; none of those tests was on a magnet."}, "notes": ["In our tests HSE06's electronic permittivity was 5% below the measured one in MnO, and 7 to 25% below PBEsol+U's in four oxides.", "By symmetry, the optical modes are A1g + E1g + 3E2g, seen in Raman spectra alone; 2A2u + 3E1u, seen in infrared spectra alone; and A2g + 2B1g + B1u + 2B2u + 2E2u, seen in neither.", "Only a few kinds of bond are examined in naming a mode's motion, so it may also stretch others.", "The magnetic order has less symmetry than the atoms, and the modes are averaged over its domains, so any splitting that it causes is left out.", "The lines are at their harmonic, transverse frequencies. Stability away from Γ wasn't calculated. Intensities are areas, averaged over directions and for a mole of the formula as it's written. A relative one has the largest as 100, and is null where symmetry forbids the line. Brackets give the direction of the field that is absorbed. Only the main shares of the kinetic energy are given.", "The remaining notes are on the crystal's structure and ground state.", "In our tests on five chlorides and bromides, the gap in r²SCAN with a U was up to 1.5 eV too narrow.", "r²SCAN+U+rVV10 can choose the wrong magnetic order, or give one to a crystal that really has none."], "caution": "Some of these results are doubtful; see the notes after them.", "structure": {"cell": {"a": 6.988, "c": 5.953}, "sites": [["Rb", "2c", "1/3", "2/3", 0.25], ["V", "2a", 0, 0, 0], ["Cl", "6h", 0.8361, 0.6722, 0.25]], "relaxed_in": "r²SCAN+U+rVV10 (U = 1 eV on V)", "starting_structure": "a measured one from the Crystallography Open Database"}, "values": {"infrared_active_lines": 5, "strongest_line_cm-1": 258, "its_intensity_km_per_mol": 176, "total_intensity_km_per_mol": 453, "highest_polar_longitudinal_frequency_cm-1": 331, "lines": [{"frequency_cm-1": 46, "symmetry": "B1g", "relative_intensity": null, "raman_active": false, "kinetic_energy": "Rb 100%"}, {"frequency_cm-1": 48, "symmetry": "A2u (∥ c)", "relative_intensity": 15, "raman_active": false, "kinetic_energy": "Rb 65%, Cl 23%"}, {"frequency_cm-1": 48, "symmetry": "A2g", "relative_intensity": null, "raman_active": false, "kinetic_energy": "Cl 100%"}, {"frequency_cm-1": 61, "symmetry": "E2g", "relative_intensity": null, "raman_active": true, "kinetic_energy": "Rb 97%"}, {"frequency_cm-1": 73, "symmetry": "E1u (⊥ c)", "relative_intensity": 37, "raman_active": false, "kinetic_energy": "Rb 64%, Cl 23%"}, {"frequency_cm-1": 120, "symmetry": "B1u", "relative_intensity": null, "raman_active": false, "kinetic_energy": "Cl 100%"}, {"frequency_cm-1": 135, "symmetry": "E2g", "relative_intensity": null, "raman_active": true, "kinetic_energy": "Cl 97%"}, {"frequency_cm-1": 137, "symmetry": "E2u", "relative_intensity": null, "raman_active": false, "kinetic_energy": "Cl 63%, V 37%"}, {"frequency_cm-1": 158, "symmetry": "E1u (⊥ c)", "relative_intensity": 6, "raman_active": false, "kinetic_energy": "Cl 89%"}, {"frequency_cm-1": 169, "symmetry": "E1g", "relative_intensity": null, "raman_active": true, "kinetic_energy": "Cl 100%"}, {"frequency_cm-1": 184, "symmetry": "B2u", "relative_intensity": null, "raman_active": false, "kinetic_energy": "Cl 55%, V 45%"}, {"frequency_cm-1": 222, "symmetry": "B1g", "relative_intensity": null, "raman_active": false, "kinetic_energy": "Cl 100%"}, {"frequency_cm-1": 225, "symmetry": "E2g", "relative_intensity": null, "raman_active": true, "kinetic_energy": "Cl 100%", "motion": "stretches V–Cl"}, {"frequency_cm-1": 251, "symmetry": "E2u", "relative_intensity": null, "raman_active": false, "kinetic_energy": "V 63%, Cl 37%", "motion": "stretches V–Cl"}, {"frequency_cm-1": 258, "symmetry": "A2u (∥ c)", "relative_intensity": 100, "raman_active": false, "kinetic_energy": "V 67%, Cl 33%", "motion": "stretches V–Cl"}, {"frequency_cm-1": 274, "symmetry": "A1g", "relative_intensity": null, "raman_active": true, "kinetic_energy": "Cl 100%", "motion": "stretches V–Cl"}, {"frequency_cm-1": 310, "symmetry": "E1u (⊥ c)", "relative_intensity": 99, "raman_active": false, "kinetic_energy": "V 56%, Cl 44%", "motion": "stretches V–Cl"}, {"frequency_cm-1": 321, "symmetry": "B2u", "relative_intensity": null, "raman_active": false, "kinetic_energy": "V 55%, Cl 45%", "motion": "stretches V–Cl"}]}, "ground_state": {"method": "r²SCAN+U+rVV10", "program": "dft", "energy_above_hull_meV_per_atom": 0, "magnetic_order": "antiferromagnetic"}, "notes_on_the_results": {"notes": ["The second strongest line, at 310 cm⁻¹, is 99% as strong as the strongest, so a small error could make them change places.", "The Born charges, as means over directions and each element's atoms, are 1.33 for Rb, 1.56 for V and −0.96 for Cl. A line's dipole needn't follow from the mean Born charges, since their principal values run from 1.30 to 2.08 for V and from −1.17 to −0.61 for Cl."]}, "run_times": {"this_property": ["r²SCAN+U+rVV10 finite-difference Γ-point phonons with their ground state (20 atoms, 24 k-points, spin-polarised): 83 s on 16 vCPUs (AMD EPYC).", "r²SCAN+U+rVV10 single point with Berry-phase polarisation, 13 runs (20 atoms, 32 k-points, spin-polarised): 9 to 30 s each on 16 vCPUs, summing to 4.0 min.", "HSE06 single point (20 atoms, 8 k-points, spin-polarised): 47 s on 16 vCPUs (Intel Xeon).", "HSE06 DFPT permittivity and Born charges with their ground state (20 atoms, 8 k-points, further k-points of its own for the field's response, spin-polarised): 3.7 min on 32 vCPUs (Intel Xeon).", "Together these used 3.6 vCPU-hours."]}}